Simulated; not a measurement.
{"formula": "LiNbAs2O7", "space_group": "P1", "property": "point defect", "of": {"defect": "O vacancy", "site": ["O", "1a", 0.9639, 0.0148, 0.636]}, "method": {"name": "HSE06 supercell at one k-point, with the atoms held where r²SCAN left them after a search in PBEsol, and corrected for its size", "program": "VASP 6.6.1, with our DFT code for the band gap and the permittivities, and pydefect 0.10.1 for the correction", "known_error": "Seven anion vacancies' levels were 0.5 eV from measured ones on average."}, "notes": ["In such a compound of Nb, HSE06's gap may be too wide as well as too narrow, and the levels' depths err with it.", "The remaining notes are on the crystal's structure and ground state.", "In a wide-gap oxide of Ti, V, Nb, Ta, Mo or W, the gap in r²SCAN is typically 0 to 15% below the measured edge of absorption, by our tests."], "caution": "Some of these results are doubtful; see the notes after them.", "structure": {"cell": {"a": 5.055, "b": 5.184, "c": 6.157, "alpha": 109.6, "beta": 100.72, "gamma": 98.46}, "sites": [["Li", "1a", 0, 0, 0], ["Nb", "1a", 0.6222, 0.1454, 0.419], ["As", "1a", 0.1133, 0.7412, 0.5537], ["As", "1a", 0.466, 0.5383, 0.96], ["O", "1a", 0.2137, 0.705, 0.8228], ["O", "1a", 0.3211, 0.1767, 0.2532], ["O", "1a", 0.3975, 0.8043, 0.4601], ["O", "1a", 0.6309, 0.4143, 0.732], ["O", "1a", 0.7106, 0.8586, 0.133], ["O", "1a", 0.8906, 0.4387, 0.3637], ["O", "1a", 0.9639, 0.0148, 0.636]], "relaxed_in": "r²SCAN", "starting_structure": "a calculated one from the Alexandria database"}, "values": {"host_band_gap_eV": 4.29, "stable_charges": [2, 0, -2], "transition_levels": [{"charges": "+2/0", "above_valence_band_eV": 1.97, "below_conduction_band_eV": 2.32}, {"charges": "0/-2", "above_valence_band_eV": 2.95, "below_conduction_band_eV": 1.34}]}, "ground_state": {"method": "r²SCAN", "program": "our DFT code", "energy_above_hull_meV_per_atom": 50, "magnetic_order": "none"}, "notes_on_the_results": {"notes": ["From another starting structure this defect rearranged the whole cell, so a lower form exists, its energies are upper limits, and its levels may be wrong.", "Charges from +2 to −2 were calculated, in a supercell of 66 atoms whose images lie 10.1 Å apart. There, at one mean-value k-point, away from Γ, VASP relaxed 14 defect structures with PBEsol, and then, with r²SCAN, the best at each charge that the defect held. A relaxation stops, often at its first step in the second functional, once it is predicted to gain under 4 meV more in the first or 8 meV in the second, and that gain is counted. One that runs out of steps may have up to 50 meV left. The size correction (after Kumagai and Oba) uses a static permittivity of 9.3 to 15.9 by axis. Of three sites it is on the one that is lowest at a charge of 0, by 0.19 and 2.38 eV in PBEsol. Its other charges were started only there, and on another site its levels may differ. Of the seven sites that O has, only three were calculated.", "VASP then ran HSE06 on five of the defect's structures and on the perfect cell, with the atoms held. Those are the states that were stable in r²SCAN or might become so, and the hybrid hasn't tested any other charge. The valence-band top is the perfect cell's highest level, moved by r²SCAN's step from its k-point to the true top, and the gap of 4.3 eV is HSE06's by our DFT code.", "As the Fermi level rises through the gap, the defect's charge goes from +2 to 0, then −2. (+2/0) lies 1.97 eV above the valence-band top and 2.32 eV below the conduction-band bottom. It takes more than one electron at once (negative U), and there the charge +1 lies 0.92 eV higher. (0/−2) lies 2.95 eV above the valence-band top and 1.34 eV below the conduction-band bottom. It takes more than one electron at once (negative U), and there the charge −1 lies 0.78 eV higher.", "Counting from the valence-band top, the study from r²SCAN's energies, in the same gap, has (+2/0) at 1.91 eV; (0/−2) at 2.84 eV.", "At a charge of 0, one O atom nearby moves 2.5 Å, into the empty site (so that the vacancy is then on that atom's site), and then has 1 As at 1.72 Å. At a charge of −2, one O atom nearby moves 1.8 Å, to lie between two empty sites, and then has 1 Nb at 1.83 Å and 1 Li at 2.07 Å. At a charge of +2, one O atom nearby moves 2.7 Å, into the empty site (so that the vacancy is then on that atom's site), and then has 1 As at 1.79 Å and 1 Nb at 1.92 Å, while one other O atom moves 1.7 Å, and 4 atoms have between them formed 2 As–O bonds of 1.75 to 1.79 Å.", "At a charge of +2 at least one starting structure didn't settle, or rearranged the whole cell, and is left out.", "At a charge of 0 and +2 the vacancy has moved from the site that is named to a neighbouring one, which may be of another kind. Only the nearest neighbours are listed, so longer bonds may be left out."]}, "run_times": {"this_property": ["Our DFT code, r²SCAN single point (11 atoms, 80 k-points): 26 s on 4 vCPUs (Intel Xeon).", "Our DFT code, HSE06 single point with band energies (11 atoms, 45 k-points, bands at 3 k-points): 55 s on 16 vCPUs (Intel Xeon).", "Our DFT code, r²SCAN single point with band energies (11 atoms, 140 k-points, bands at 4 k-points): 39 s on 4 vCPUs (Intel Xeon).", "Our DFT code, r²SCAN DFPT Γ-point phonons, permittivity and Born charges with their ground state (11 atoms, 80 k-points, further k-points of its own for the field's response): 47 s on 16 vCPUs (Intel Xeon).", "pydefect, finite-size charge corrections, 18 runs: 2 to 4 s each on 4 vCPUs, summing to 46 s.", "Its runs, timed or not, include those on the perfect crystal, and the semilocal search for the defect's structures."]}}